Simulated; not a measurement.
{"formula": "C36H30Cl4O2P2Ti", "space_group": "P-1", "property": "spin–orbit splittings at the band edges", "method": {"name": "r²SCAN with spin–orbit coupling", "program": "dft", "known_error": "In our tests on 11 semiconductors with no atom heavier than tellurium, r²SCAN's split-off energies were typically 5% under the measured ones (in Carrier and Wei, arXiv:cond-mat/0403409), while its gaps are usually too narrow, and its spin splittings have had only one test against measurement (Sakano et al., arXiv:1205.3005)."}, "notes": ["The bands, and so the gap, were made self-consistent with spin–orbit coupling, with no atom moved.", "The crystal has an inversion, which with time reversal keeps every level twofold, so no band's spins are split.", "Coordinates of k are in the reciprocal axes of the conventional cell.", "The remaining notes are on the crystal's structure and ground state.", "In a crystal of molecules, the gap in r²SCAN+rVV10 was typically 35 to 45% narrower than by G₀W₀ in our tests."], "values": {"r²SCAN_gap_without_the_coupling_eV": 2.67, "r²SCAN_gap_with_the_coupling_eV": 2.67, "valence_top_at": "near k = (0.54, 0, −0.25)", "conduction_bottom_at": "zone-boundary point k = (0, 0.5, 0)", "valence_spin_splitting_meV": 0, "valence_spin_splitting_coefficient_α_eV_Å": 0, "conduction_spin_splitting_meV": 0, "conduction_spin_splitting_coefficient_α_eV_Å": 0}, "structure": {"cell": {"a": 9.285, "b": 9.402, "c": 10.253, "alpha": 101.46, "beta": 107.2, "gamma": 94}, "sites": [["Ti", "1a", 0, 0, 0], ["H", "2i", -0.0078, 0.7957, 0.4026], ["H", "2i", 0.0298, 0.4298, 0.0969], ["H", "2i", 0.0732, 0.3367, 0.8426], ["H", "2i", 0.088, 0.0774, 0.3763], ["H", "2i", 0.1632, 0.7003, 0.5935], ["H", "2i", 0.1809, -0.0128, 0.595], ["H", "2i", 0.2701, 0.472, 0.5345], ["H", "2i", 0.2568, 0.6072, 0.9154], ["H", "2i", 0.3595, 0.8604, 0.9326], ["H", "2i", 0.3945, 0.5526, 0.2472], ["H", "2i", 0.3788, 0.3986, 0.8248], ["H", "2i", 0.3692, 0.8015, 0.33], ["H", "2i", 0.4112, 0.0899, 0.1385], ["H", "2i", 0.4494, 0.0512, 0.742], ["H", "2i", 0.4615, 0.7034, 0.542], ["C", "2i", 0.0014, 0.6198, 0.2387], ["C", "2i", 0.0394, 0.6954, 0.3782], ["C", "2i", 0.0607, 0.4913, 0.205], ["C", "2i", 0.1356, 0.6426, 0.4846], ["C", "2i", 0.1593, 0.4389, 0.3116], ["C", "2i", 0.1961, 0.5141, 0.4516], ["C", "2i", 0.2055, 0.1072, 0.4434], ["C", "2i", 0.258, 0.0551, 0.564], ["C", "2i", 0.3065, 0.197, 0.4068], ["C", "2i", 0.3557, 0.627, 0.8826], ["C", "2i", 0.3905, 0.3184, 0.1991], ["C", "2i", 0.41, 0.0909, 0.6471], ["C", "2i", 0.4143, 0.7709, 0.8933], ["C", "2i", 0.4238, 0.5105, 0.832], ["C", "2i", 0.4485, 0.4624, 0.2084], ["C", "2i", 0.4596, 0.2299, 0.4883], ["C", "2i", 0.459, 0.2014, 0.1476], ["C", "2i", 0.4886, 0.8242, 0.392], ["P", "2i", 0.235, 0.2754, 0.2597], ["O", "2i", 0.1067, 0.1703, 0.1453], ["Cl", "2i", 0.1487, 0.0549, 0.8613], ["Cl", "2i", 0.1794, 0.8575, 0.1013]], "relaxed_in": "r²SCAN+rVV10", "starting_structure": "a measured one from the Crystallography Open Database"}, "ground_state": {"method": "r²SCAN+rVV10", "program": "dft", "energy_above_hull_meV_per_atom": 142, "magnetic_order": "none"}, "notes_on_the_results": {"notes": ["Without the coupling, the conduction edge at the zone-boundary point k = (0, 0.5, 0) has three levels within 145 meV. With it, the second pair of levels there lies 133 meV higher than the first, and the third 157 meV higher. The closest fit to one threefold level has a split-off energy of 32 meV. That doesn't count as a value, since unrelated levels can fit so small an energy by chance.", "Without the coupling, the valence edge isn't a threefold level that lies clear of the other bands, so it gets no split-off energy.", "The remaining notes are on the crystal's structure and ground state.", "Its volume ends 5% smaller than in the measured structure from which it began. The calculation leaves out thermal and zero-point expansion."]}, "run_times": {"this_property": ["r²SCAN single point, 2 runs (75 atoms): 25 s (18 k-points) and 27 s (48 k-points) on 16 vCPUs (Intel Xeon).", "r²SCAN single point with band energies, 2 runs (75 atoms, 18 k-points): 53 s (bands at 40 k-points) and 73 s (bands at 69 k-points) on 16 vCPUs (Intel Xeon).", "r²SCAN+SOC single point with band energies (75 atoms, 18 k-points, with a search for the band edges over many further k-points): 1.9 min on 16 vCPUs (Intel Xeon).", "Together these used 78 vCPU-minutes."]}}